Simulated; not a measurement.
{"formula": "Bi2Te3", "space_group": "R-3m", "property": "the gap in a hybrid whose exact exchange follows the crystal's screening at every distance", "method": {"name": "a range-separated dielectric-dependent hybrid, starting from the crystal as relaxed in r²SCAN+rVV10", "program": "dft", "run_in": "DD-RSH-CAM", "by_quantity": ["band gap: DD-RSH-CAM; without spin–orbit coupling, which may invert its bands"], "in_general": "DD-RSH-CAM (Chen et al., 2018, Phys. Rev. Materials 2, 073803) has full exact exchange at short range, and at long range a share 1/ε∞, by r²SCAN. Elements beyond Ni bring spin–orbit coupling, except beside some lanthanides. Zero-point motion is omitted. On 37 semiconductors without O or Cu, at measured cells, its mean error was 0.16 eV, and plain HSE06's 0.22. Many oxides' gaps are 0.5 to 1 eV too wide. The DFT code gives the permittivity, the screening and the levels. Our own scripts fit the range, and find the band edges, taking levels between the k-mesh's points from a like hybrid of shorter range."}, "caution": "Some of these results are doubtful; see the notes after them.", "structure": {"cell": {"a": 4.393, "c": 31.47}, "sites": [["Bi", "6c", 0, 0, 0.3982], ["Te", "3a", 0, 0, 0], ["Te", "6c", 0, 0, 0.2141]], "relaxed_in": "r²SCAN+rVV10", "starting_structure": "a measured one from the Crystallography Open Database"}, "values": {"band_gap_by_DD-RSH-CAM_in_eV": null, "excess_of_the_least_direct_gap_over_the_band_gap_by_DD-RSH-CAM_in_eV": null, "electronic_permittivity_by_r²SCAN": 24.24, "inverse_range_of_the_screening_in_Å⁻¹": 1.15}, "notes_on_the_results": {"notes": ["The DFT code calculated the crystal as relaxed in r²SCAN+rVV10, with no atom moved, and made its orbitals self-consistent in the dielectric-dependent hybrid DD-RSH-CAM. Here its share of exact exchange falls from 100% at short range to 4.1% at long range, and the rest is PBE's. The share is half way down when two electrons are 0.41 Å apart.", "The share at long range is the inverse of the electronic permittivity, which by perturbation theory in r²SCAN is 24.2, the mean of the principal values 17.9, 27.4 and 27.4. One share is a rough description of screening that differs so much by direction.", "The inverse range, μ = 1.15 Å⁻¹, is fitted to the screening, as calculated at 746 wavevectors in the random-phase approximation on r²SCAN's bands.", "Band gap in DD-RSH-CAM, without spin–orbit coupling: 0.71 eV, direct, at Γ.", "The gap with the coupling isn't given. The coupling leaves r²SCAN with a gap of only 0.07 eV, so this calculation can't rule out that it inverts the bands, which this hybrid would misjudge."]}, "run_times": {"this_calculation": ["r²SCAN DFPT permittivity and Born charges with their ground state (5 atoms, 338 k-points, 4,096-point k-mesh for the field's response in a reduced basis): 35 min on 32 vCPUs (Intel Xeon).", "RPA@r²SCAN dielectric matrix at one q-point with its ground state (5 atoms, 4 k-points, 731 empty bands, 150 eV screening cutoff): 7 s on 16 vCPUs (Intel Xeon).", "DD-RSH-CAM single point (5 atoms, 100 k-points): 4.3 min on 16 vCPUs (Intel Xeon).", "DD-RSH-CAM's screened stand-in single point with band energies (5 atoms, 100 k-points, bands at 6 k-points): 63 s on 16 vCPUs (AMD EPYC).", "r²SCAN+SOC single point with band energies (5 atoms, 100 k-points, with a search for the band edges over many further k-points): 3.2 min on 16 vCPUs (Intel Xeon).", "Together these used 21 vCPU-hours."]}}